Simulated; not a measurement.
{"series": "Exchange of X in SiHX3 with NH3, in the gas", "what_changes": "the ligand X", "about": "These values are gathered from the members' own records, and the series may have further members that aren't given here. A pair of members is compared in the methods that have both. The methods disagree on it if two put it in opposite orders, each by more than any stated margin, and it's otherwise too close to tell if one is within that margin. Signs are counted likewise. A percentage is null where the mean size is within the margin. Agreement between methods doesn't show that they're right.", "quantities": [{"quantity": "the reaction's enthalpy at 298 K, in kJ/mol", "methods_and_checks": ["Single points, in Gaussian bases, on PBE0-D3(BJ) structures, with shared vibrational and spin–orbit terms. CCSD(T) is in a triple-zeta basis, with MP2's correction to quadruple zeta. A member may never have been made. The check that follows covers only the members that are marked as within it. On 30 measured exchange enthalpies (nearly all the mean, per ligand, of replacing all of a centre's halides, methyls or hydrides with HF or water), ωB97M-V is off by a mean of 5 kJ/mol (11%), and passes the marks that were set beforehand."], "members": [{"member": "SiHMe3 (X = Me)", "note": "It's within the check.", "ωB97M-V": -55.4, "PBE0-D3(BJ)": -51.3, "r²SCAN-D4": -56.3, "ωB97M(2)": -56.0, "CCSD(T)": -56.4}, {"member": "SiHCl3 (X = Cl)", "note": "It's within the check.", "ωB97M-V": 21.8, "PBE0-D3(BJ)": 24.4, "r²SCAN-D4": 24.2, "ωB97M(2)": 21.2, "CCSD(T)": 20.7}, {"member": "SiH(NMe2)3 (X = NMe2, dimethylamido)", "ωB97M-V": 5.6, "PBE0-D3(BJ)": 4.8, "r²SCAN-D4": 4.2, "ωB97M(2)": 5.4, "CCSD(T)": 5.8}], "agreement": {"margin": 4.0, "all methods": {"on_each_member's_sign": {"agree": 3, "disagree": 0}, "on_each_pair's_order": {"agree": 3, "disagree": 0}}, "PBE0-D3(BJ) against ωB97M-V": {"on_each_member's_sign": {"agree": 3, "disagree": 0}, "on_each_pair's_order": {"agree": 3, "disagree": 0}, "mean_difference": 1.97, "mean_absolute_difference_as_percent_of_the_mean_size": 9.1, "mean_absolute_difference_in_changes_between_members_as_percent_of_their_mean_size": 6.3}, "r²SCAN-D4 against ωB97M-V": {"on_each_member's_sign": {"agree": 3, "disagree": 0}, "on_each_pair's_order": {"agree": 3, "disagree": 0}, "mean_difference": 0.0333, "mean_absolute_difference_as_percent_of_the_mean_size": 5.7, "mean_absolute_difference_in_changes_between_members_as_percent_of_their_mean_size": 4.9}, "ωB97M(2) against ωB97M-V": {"on_each_member's_sign": {"agree": 3, "disagree": 0}, "on_each_pair's_order": {"agree": 3, "disagree": 0}, "mean_difference": -0.467, "mean_absolute_difference_as_percent_of_the_mean_size": 1.7, "mean_absolute_difference_in_changes_between_members_as_percent_of_their_mean_size": 0.5}, "CCSD(T) against ωB97M-V": {"on_each_member's_sign": {"agree": 3, "disagree": 0}, "on_each_pair's_order": {"agree": 3, "disagree": 0}, "mean_difference": -0.633, "mean_absolute_difference_as_percent_of_the_mean_size": 2.8, "mean_absolute_difference_in_changes_between_members_as_percent_of_their_mean_size": 1.7}}}, {"quantity": "the saddle point's enthalpy over the separate reactants at 298 K, in kJ/mol", "methods_and_checks": ["Single points, in Gaussian bases, on PBE0-D3(BJ) structures, with shared vibrational and spin–orbit terms. CCSD(T) is in a triple-zeta basis, with MP2's correction to quadruple zeta. A member may never have been made. The check that follows covers only the members that are marked as within it. A check on 9 measured activation energies (of β-hydride elimination from alkyls of B, Al and Ga, and of the decay of SiH4, Si2H6 and GeH4) missed its marks, as only 5 gave a saddle in PBE0. With ωB97M-V added for such saddles, 9 of the same cases give one, and ωB97M-V is off by a mean of 10 kJ/mol (6.3%), and most on Si2H6, whose saddle lies under its products. Its changes between like molecules are 83% off, and too few are clear for a verdict. Any complex of the two reactants isn't calculated here. Where a Lewis acid meets a base such as NH3 or H2O, the barrier from their complex can be higher by 100 kJ/mol or more."], "members": [{"member": "SiHMe3 (X = Me)", "ωB97M-V": 208.2, "PBE0-D3(BJ)": 197.0, "r²SCAN-D4": 196.0, "ωB97M(2)": 214.5, "CCSD(T)": 214.3}, {"member": "SiHCl3 (X = Cl)", "ωB97M-V": 53.4, "PBE0-D3(BJ)": 44.1, "r²SCAN-D4": 45.0, "ωB97M(2)": 56.7, "CCSD(T)": 59.4}, {"member": "SiH(NMe2)3 (X = NMe2, dimethylamido)", "ωB97M-V": 109.5, "PBE0-D3(BJ)": 95.5, "r²SCAN-D4": 94.4, "ωB97M(2)": 110.4, "CCSD(T)": 109.7}], "agreement": {"margin": 4.0, "all methods": {"on_each_member's_sign": {"agree": 3, "disagree": 0}, "on_each_pair's_order": {"agree": 3, "disagree": 0}}, "PBE0-D3(BJ) against ωB97M-V": {"on_each_member's_sign": {"agree": 3, "disagree": 0}, "on_each_pair's_order": {"agree": 3, "disagree": 0}, "mean_difference": -11.5, "mean_absolute_difference_as_percent_of_the_mean_size": 9.3, "mean_absolute_difference_in_changes_between_members_as_percent_of_their_mean_size": 3.0}, "r²SCAN-D4 against ωB97M-V": {"on_each_member's_sign": {"agree": 3, "disagree": 0}, "on_each_pair's_order": {"agree": 3, "disagree": 0}, "mean_difference": -11.9, "mean_absolute_difference_as_percent_of_the_mean_size": 9.6, "mean_absolute_difference_in_changes_between_members_as_percent_of_their_mean_size": 4.3}, "ωB97M(2) against ωB97M-V": {"on_each_member's_sign": {"agree": 3, "disagree": 0}, "on_each_pair's_order": {"agree": 3, "disagree": 0}, "mean_difference": 3.5, "mean_absolute_difference_as_percent_of_the_mean_size": 2.8, "mean_absolute_difference_in_changes_between_members_as_percent_of_their_mean_size": 3.5}, "CCSD(T) against ωB97M-V": {"on_each_member's_sign": {"agree": 3, "disagree": 0}, "on_each_pair's_order": {"agree": 3, "disagree": 0}, "mean_difference": 4.1, "mean_absolute_difference_as_percent_of_the_mean_size": 3.3, "mean_absolute_difference_in_changes_between_members_as_percent_of_their_mean_size": 3.8}}}]}